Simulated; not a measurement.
{"formula": "LiCeOTe", "space_group": "P4/nmm", "property": "orbital make-up of the electronic states", "method": {"name": "r²SCAN, with Löwdin's projections of the states", "program": "our DFT code", "known_error": "In our tests on 61 crystals, our DFT code and VASP agreed within 0.05 eV on a centre and 1 point on a share nine times in ten, but another choice of orbitals often changes a share by 10 to 60% of itself, and typically moves a centre by 0.1 eV, or by 0.3 for an early metal's d and 0.7 for a metal's p."}, "notes": ["Our DFT code projects the states on free atoms' orbitals, made orthogonal by Löwdin's method, and our own script averages over energy, so counts and shares are approximate.", "A shell's centre is the mean energy of the middle 80% of its filled states, over all its element's atoms, and its marks are the means around their 10% and 90% points. Its count includes its share of the bonds, so a formally empty shell has one too.", "What a shell has below the lowest energy that is counted, as in the 2s bands of N, O and F, is left out, so its count can be short.", "Energies are from the valence-band top, and states are counted down to −12 eV, or −17 for Te 5s. A shell may have gaps between its marks, so its centre is a mean and needn't be a level. Weight in a distant band can pull a mark far out, and the centre too.", "The shares of the highest filled and the lowest empty state are means over any states that are degenerate with them. Those within 0.3 eV can differ, since a flatter band nearby can outweigh that state.", "The rest of the states lies in shells that aren't named, such as most elements' outer s, or in no orbital, as between the atoms. Most metals' empty p shells aren't projected on, so their neighbours' counts and shares take in part of that weight.", "The d shell of Ce is wide enough to take in part of the neighbours' states, so its weight in the filled states can be too high.", "These states are calculated without spin–orbit coupling, which would split Ce 4f and Te 5p.", "The remaining notes are on the crystal's structure and ground state.", "r²SCAN leaves the 4f electron of trivalent Ce at the Fermi level, which can make an insulator a metal. A partly filled 4f shell has several states in r²SCAN, and a calculation can end in one that is up to 0.1 eV per atom above the lowest.", "r²SCAN can choose the wrong magnetic order, or give one to a crystal that really has none."], "caution": "The crystal's structure or ground state is in some doubt; see the notes after the results.", "structure": {"origin_choice": 2, "cell": {"a": 4.196, "c": 9.62}, "sites": [["Li", "2a", 0.75, 0.25, 0], ["Ce", "2c", 0.25, 0.25, 0.3823], ["O", "2b", 0.75, 0.25, 0.5], ["Te", "2c", 0.25, 0.25, 0.8164]], "relaxed_in": "r²SCAN", "starting_structure": "a calculated one from the Open Quantum Materials Database"}, "values": {"filled_shells": {"Ce 5d": {"electrons_per_atom": 1.3, "centre_eV": -4.64, "lower_mark_eV": -7.0, "upper_mark_eV": -2.7}, "Ce 4f": {"electrons_per_atom": 1.2, "centre_eV": -0.4, "lower_mark_eV": -3.9, "upper_mark_eV": 0.0}, "O 2p": {"electrons_per_atom": 4.7, "centre_eV": -4.61, "lower_mark_eV": -5.3, "upper_mark_eV": -3.5}, "Te 5s": {"electrons_per_atom": 1.7, "centre_eV": -11.42, "lower_mark_eV": -11.7, "upper_mark_eV": -10.8}, "Te 5p": {"electrons_per_atom": 5.0, "centre_eV": -2.92, "lower_mark_eV": -4.2, "upper_mark_eV": -1.9}}, "shares_within_0.3_eV_of_the_valence_band_top_percent": {"Ce 4f": 97, "Ce 5d": 1, "O 2p": 1}, "shares_within_0.3_eV_of_the_conduction_band_bottom_percent": {"Ce 4f": 94, "Ce 5d": 4, "O 2p": 1, "the rest": 1}, "shares_of_the_highest_filled_state_percent": {"Ce 4f": 94, "O 2p": 3, "Te 5p": 1, "Ce 5d": 1}, "shares_of_the_lowest_empty_state_percent": {"Ce 4f": 83, "Ce 5d": 13, "the rest": 3}}, "ground_state": {"method": "r²SCAN", "program": "our DFT code", "energy_above_hull_meV_per_atom": 10, "magnetic_order": "antiferromagnetic", "kind_of_order_is_decided_in_this_method": false}, "notes_on_the_results": {"notes": ["The remaining notes are on the crystal's structure and ground state.", "The magnetic order is undecided, since the states that were compared may fill their orbitals differently.", "In its magnetic order, a distortion shifts atoms by up to 0.02 Å, which is averaged out in the structure that is given.", "Beside the open 4f shell of trivalent Ce, the gap in r²SCAN usually opens at the 4f levels, and one of this size was typically a third of HSE06's in our tests."]}, "run_times": {"this_property": ["Our DFT code, r²SCAN single point with density of states (16 atoms, 84 k-points, 546-point k-mesh for the density of states, spin-polarised): 13 min on 16 vCPUs (Intel Xeon)."]}}